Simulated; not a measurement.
{"formula": "RbTi2Br6", "space_group": "C2/m", "property": "magnetic ordering temperature, exchange couplings and magnons", "method": {"name": "r²SCAN+U+rVV10 (U = 1.4 eV on Ti) fit to collinear orders' energies, with a classical Monte Carlo", "program": "The DFT code and UppASD 6.0.2", "known_error": "On oxides and fluorides with a U it was mostly too low, and came within a quarter of the measured ordering temperature for 7 of 9 in our first test but only 1 of 11 in a second, where it gave 0.1 to 2 times the measured one, and it was far too high for a ferromagnetic iodide."}, "notes": ["These values belong to the calculated collinear order, which may well not be the real one, and another order would have others.", "The couplings are from the energies of collinear orders, with the relaxed crystal held. 14 runs were made, in cells of up to 18 atoms. The k-meshes have 30 to 60 points.", "The Curie–Weiss temperature is much rougher than an ordering temperature, and can have the wrong sign where couplings compete.", "A coupling's neighbours are the number of such pairs that an atom of its first site has, on average.", "With the same couplings, quantum spins S would have mean-field and Curie–Weiss temperatures (S + 1)/S times as large as these classical ones.", "With a U the couplings and magnons may still be too strong. Classical spins order too low, which can hide that in the temperature.", "The remaining notes are on the crystal's structure and ground state.", "In our tests on five chlorides and bromides, the gap in r²SCAN with a U was up to 1.5 eV too narrow.", "r²SCAN+U+rVV10 can choose the wrong magnetic order, or give one to a crystal that really has none.", "With a U, an order of the d orbitals can distort a crystal far more than it really does."], "caution": "Some of these results are doubtful; see the notes after them.", "structure": {"cell": {"a": 6.759, "b": 11.448, "c": 7.827, "beta": 90.95}, "sites": [["Rb", "2a", 0, 0, 0], ["Ti", "4h", 0, 0.3413, 0.5], ["Br", "4i", 0.3695, 0, 0.71], ["Br", "8j", 0.1695, 0.1751, 0.3133]], "relaxed_in": "r²SCAN+U+rVV10 (U = 1.4 eV on Ti)", "starting_structure": "a calculated one from the Alexandria database"}, "values": {"curie_temperature_K": null, "mean_field_temperature_K": null, "curie_weiss_temperature_K": 436, "model_keeps_the_order": true, "magnon_bandwidth_meV": null, "mean_spins_with_what_they_induce_μB": {"Ti": 1.5}, "chief_couplings": [{"pair": "Ti–Ti", "distance_Å": 3.63, "neighbours": 1, "J_meV": 110.6}, {"pair": "Ti–Ti", "distance_Å": 3.97, "neighbours": 2, "J_meV": 8.8}, {"pair": "Ti–Ti", "distance_Å": 6.65, "neighbours": 4, "J_meV": -3.9}]}, "ground_state": {"method": "r²SCAN+U+rVV10", "program": "dft", "energy_above_hull_meV_per_atom": 37, "magnetic_order": "ferromagnetic", "kind_of_order_is_decided_in_this_method": false}, "notes_on_the_results": {"notes": ["They are fitted to E = −Σ J e·e over pairs of unit vectors, so a positive J favours parallel spins. There are 5 couplings, out to 7.8 Å, which take in those of longer bonds. Of the couplings, 2 are too small to tell from none, and taken as none. The fit misses the energies by 5.3 meV per spin, where those energies span 130 meV per spin. So large a misfit could hide weak couplings that matter, so the results are rough.", "All of one atom's couplings add up to: Ti +113 meV.", "This order isn't quite stable in the model, but cooling it in UppASD finds nothing that is lower by a thousandth of its energy.", "In a classical Monte Carlo (UppASD) it is disordered even at a twenty-fifth of the 436 K of mean field, so no ordering temperature or magnons are given.", "The remaining notes are on the crystal's structure and ground state.", "The crystal's relaxation began in space group P-31m with 9 atoms in the primitive cell, and didn't keep that symmetry.", "The magnetic order is undecided, since the lowest states are too close to rank with confidence."]}, "run_times": {"this_property": ["r²SCAN+U+rVV10 single point, 12 runs (18 atoms, spin-polarised): from 8 s (36 k-points) to 27 s (45 k-points) on 16 vCPUs, summing to 3.5 min.", "r²SCAN+U+rVV10 single point, 2 runs (9 atoms, 60 k-points, spin-polarised): 25 to 60 s each on 4 vCPUs (Intel Xeon).", "UppASD, classical Heisenberg Monte Carlo temperature scan with the model's ground state and spin waves (2 spins and 7 couplings per cell, supercells of some thousands of spins): 7 s on 16 vCPUs (Intel Xeon).", "Together these used 64 vCPU-minutes."]}}